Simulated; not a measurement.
{"material": "amorphous Ca₀.₇Ti₀.₃O₀.₇₉N₀.₃₄ on GaN", "family": "amorphous insulators on GaN and silicon carbide", "design": {"channel": "GaN", "host": "Ca", "guest": "Ti", "share": 0.3, "nitrogen": 0.3}, "what": "one periodic stack of amorphous Ca₀.₇Ti₀.₃O₀.₇₉N₀.₃₄ and GaN(0001), with two interfaces", "formula": "Ca40Ga120Ti17H18N142O50", "method": "Quenched from the melt with the learned potential PET-MAD, and partly relaxed in r²SCAN with the channel's inner planes held. The barriers use this stack's line-up, HSE06 edges for the channel, and dielectric-dependent PBE0 edges for the vibrating glass. The channel is two mirrored halves, whose backs are capped with hydrogen and face each other across a gap.", "check_against_measurements": {"summary": "Barriers for holes were compared with 18 photoemission values from three groups, mostly of simple oxides on GaN. A change of insulator within one group's values was 0.63 eV off, against 1.03 eV for predicting no change, but among the metal oxides alone it was hardly better than predicting no change. Barriers for electrons failed the same check (1.6 eV off, no better than no change), and oxynitrides, the interface's own dipole and the other properties are unchecked.", "properties": {"barrier for holes": {"bar": "missed, with an error in a change of 0.63 eV, where 0.5 was allowed and predicting no change gives 1.03", "least_change_taken_as_resolved": "0.65 eV"}}, "failed": {"barrier for electrons": "an error in a change of 1.63 eV, against a bar of 0.50 and 1.60 for predicting no change"}}, "known_limit": "Against 12 measured cases on GaN and SiC, ten of this method's conduction edges were within about 0.8 eV, as often high as low. MgO's was about 3 eV too low, and that of an oxide of Al and Ti 1.5 eV too high. So a change in the barrier for electrons between insulators was no better than predicting none.", "caveats": ["By our own rule, a cell is partly crystallised if its cations' strongest Bragg peak is over half a perfect crystal's. Glassy ones have 0.15 to 0.4 of it, and some lie between.", "The hybrid's gaps of these glasses can miss those of real films by about 2 eV either way. Silica's is 9.9 eV against a measured 8.9 (Afanas'ev and Stesmans, 2000), and MgO's barriers on GaN are 2.3 eV for holes and 0.1 for electrons, against a measured 1.2 and 2.8 (Supardan and colleagues, 2019)."], "quench_ps": 13.8, "partly_crystallised": false, "strongest_bragg_peak_of_the_cations": 0.326, "barriers_ev": {"electrons": 1.256, "holes": -0.241}, "r2scan_gap_at_one_k_point_ev": 1.802, "largest_force_left_ev_angstrom": 0.05, "structure_from_learned_potential": {"lattice_angstrom": [[9.567, 5.524, 0.0], [-9.567, 5.524, 0.0], [0.0, 0.0, 51.356]], "sites_fractional": [["Ga", 0.003, 0.5032, 0.5365], ["Ga", 0.1695, 0.8339, 0.5514], ["Ga", 0.9864, 0.9892, 0.547], ["Ga", 0.1691, 0.3409, 0.5442], ["Ga", 0.3553, 0.6664, 0.5463], ["Ga", 0.3311, 0.1777, 0.5476], ["Ga", 0.508, 0.5241, 0.5439], ["Ga", 0.6513, 0.8242, 0.5457], ["Ga", 0.5077, 0.0069, 0.5492], ["Ga", 0.6669, 0.3374, 0.549], ["Ga", 0.8378, 0.6701, 0.5453], ["Ga", 0.8352, 0.1705, 0.5487], ["N", 0.1781, 0.6691, 0.5362], ["N", 0.3353, 0.0063, 0.5369], ["N", 0.157, 0.1642, 0.5345], ["N", 0.3345, 0.4992, 0.5307], ["N", 0.498, 0.8424, 0.5323], ["N", 0.5042, 0.3463, 0.5354], ["N", 0.6788, 0.6756, 0.5315], ["N", 0.8228, 0.9981, 0.5346], ["N", 0.6696, 0.1745, 0.5346], ["N", 0.8335, 0.5013, 0.5334], ["N", 0.0062, 0.8322, 0.534], ["N", 0.999, 0.3335, 0.5321], ["Ga", 0.1722, 0.6715, 0.4957], ["Ga", 0.3343, 0.0009, 0.4977], ["Ga", 0.1654, 0.1653, 0.4963], ["Ga", 0.3332, 0.4998, 0.494], ["Ga", 0.5005, 0.8358, 0.4952], ["Ga", 0.5005, 0.3346, 0.4966], ["Ga", 0.6683, 0.6683, 0.4945], ["Ga", 0.8318, 0.9998, 0.4965], ["Ga", 0.6669, 0.1671, 0.4968], ["Ga", 0.8296, 0.4994, 0.4948], ["Ga", 0.0017, 0.8337, 0.4962], ["Ga", 0.9991, 0.3299, 0.4943], ["N", 0.0, 0.5, 0.4833], ["N", 0.1667, 0.8333, 0.4833], ["N", 0.0, 0.0, 0.4833], ["N", 0.1667, 0.3333, 0.4833], ["N", 0.3333, 0.6667, 0.4833], ["N", 0.3333, 0.1667, 0.4833], ["N", 0.5, 0.5, 0.4833], ["N", 0.6667, 0.8333, 0.4833], ["N", 0.5, 0.0, 0.4833], ["N", 0.6667, 0.3333, 0.4833], ["N", 0.8333, 0.6667, 0.4833], ["N", 0.8333, 0.1667, 0.4833], ["Ga", 0.0, 0.5, 0.4452], ["Ga", 0.1667, 0.8333, 0.4452], ["Ga", 0.0, 0.0, 0.4452], ["Ga", 0.1667, 0.3333, 0.4452], ["Ga", 0.3333, 0.6667, 0.4452], ["Ga", 0.3333, 0.1667, 0.4452], ["Ga", 0.5, 0.5, 0.4452], ["Ga", 0.6667, 0.8333, 0.4452], ["Ga", 0.5, 0.0, 0.4452], ["Ga", 0.6667, 0.3333, 0.4452], ["Ga", 0.8333, 0.6667, 0.4452], ["Ga", 0.8333, 0.1667, 0.4452], ["N", 0.1667, 0.6667, 0.4327], ["N", 0.3333, 1.0, 0.4327], ["N", 0.1667, 0.1667, 0.4327], ["N", 0.3333, 0.5, 0.4327], ["N", 0.5, 0.8333, 0.4327], ["N", 0.5, 0.3333, 0.4327], ["N", 0.6667, 0.6667, 0.4327], ["N", 0.8333, 1.0, 0.4327], ["N", 0.6667, 0.1667, 0.4327], ["N", 0.8333, 0.5, 0.4327], ["N", 0.0, 0.8333, 0.4327], ["N", 1.0, 0.3333, 0.4327], ["Ga", 0.1667, 0.6667, 0.3946], ["Ga", 0.3333, 1.0, 0.3946], ["Ga", 0.1667, 0.1667, 0.3946], ["Ga", 0.3333, 0.5, 0.3946], ["Ga", 0.5, 0.8333, 0.3946], ["Ga", 0.5, 0.3333, 0.3946], ["Ga", 0.6667, 0.6667, 0.3946], ["Ga", 0.8333, 1.0, 0.3946], ["Ga", 0.6667, 0.1667, 0.3946], ["Ga", 0.8333, 0.5, 0.3946], ["Ga", 0.0, 0.8333, 0.3946], ["Ga", 1.0, 0.3333, 0.3946], ["N", 0.0, 0.5, 0.3822], ["N", 0.1667, 0.8333, 0.3822], ["N", 0.0, 0.0, 0.3822], ["N", 0.1667, 0.3333, 0.3822], ["N", 0.3333, 0.6667, 0.3822], ["N", 0.3333, 0.1667, 0.3822], ["N", 0.5, 0.5, 0.3822], ["N", 0.6667, 0.8333, 0.3822], ["N", 0.5, 0.0, 0.3822], ["N", 0.6667, 0.3333, 0.3822], ["N", 0.8333, 0.6667, 0.3822], ["N", 0.8333, 0.1667, 0.3822], ["Ga", 0.0, 0.5, 0.3441], ["Ga", 0.1667, 0.8333, 0.3441], ["Ga", 0.0, 0.0, 0.3441], ["Ga", 0.1667, 0.3333, 0.3441], ["Ga", 0.3333, 0.6667, 0.3441], ["Ga", 0.3333, 0.1667, 0.3441], ["Ga", 0.5, 0.5, 0.3441], ["Ga", 0.6667, 0.8333, 0.3441], ["Ga", 0.5, 0.0, 0.3441], ["Ga", 0.6667, 0.3333, 0.3441], ["Ga", 0.8333, 0.6667, 0.3441], ["Ga", 0.8333, 0.1667, 0.3441], ["N", 0.1667, 0.6667, 0.3316], ["N", 0.3333, 1.0, 0.3316], ["N", 0.1667, 0.1667, 0.3316], ["N", 0.3333, 0.5, 0.3316], ["N", 0.5, 0.8333, 0.3316], ["N", 0.5, 0.3333, 0.3316], ["N", 0.6667, 0.6667, 0.3316], ["N", 0.8333, 1.0, 0.3316], ["N", 0.6667, 0.1667, 0.3316], ["N", 0.8333, 0.5, 0.3316], ["N", 0.0, 0.8333, 0.3316], ["N", 1.0, 0.3333, 0.3316], ["H", 0.3333, 1.0, 0.3117], ["H", 0.1667, 0.1667, 0.3117], ["H", 0.3333, 0.5, 0.3117], ["H", 0.5, 0.8333, 0.3117], ["H", 0.6667, 0.6667, 0.3117], ["H", 0.6667, 0.1667, 0.3117], ["H", 0.8333, 0.5, 0.3117], ["H", 0.0, 0.8333, 0.3117], ["H", 1.0, 0.3333, 0.3117], ["Ga", 0.0262, 0.506, 0.0035], ["Ga", 0.1658, 0.8377, 0.0014], ["Ga", 0.9964, 0.9982, 0.9975], ["Ga", 0.165, 0.3288, 0.0009], ["Ga", 0.3154, 0.6601, 0.002], ["Ga", 0.3346, 0.1678, 0.001], ["Ga", 0.5021, 0.5063, 0.9971], ["Ga", 0.6678, 0.837, 0.9961], ["Ga", 0.4986, 0.9951, 0.9995], ["Ga", 0.6698, 0.3324, 0.0061], ["Ga", 0.8367, 0.6634, 0.9975], ["Ga", 0.8374, 0.1801, 0.9975], ["N", 0.1682, 0.6798, 0.0166], ["N", 0.3363, 0.0034, 0.0131], ["N", 0.1666, 0.1633, 0.0128], ["N", 0.3328, 0.4995, 0.0119], ["N", 0.4946, 0.825, 0.0115], ["N", 0.5036, 0.3387, 0.0114], ["N", 0.6714, 0.669, 0.0105], ["N", 0.8325, 0.0068, 0.0106], ["N", 0.6652, 0.1634, 0.0126], ["N", 0.8435, 0.498, 0.0111], ["N", 0.9954, 0.8322, 0.012], ["N", 0.0036, 0.3317, 0.0142], ["Ga", 0.1678, 0.6691, 0.053], ["Ga", 0.3339, 0.0001, 0.0507], ["Ga", 0.1655, 0.1652, 0.0505], ["Ga", 0.3336, 0.4997, 0.0503], ["Ga", 0.5002, 0.8321, 0.0499], ["Ga", 0.4987, 0.3344, 0.0508], ["Ga", 0.6676, 0.668, 0.0491], ["Ga", 0.8334, 0.0007, 0.049], ["Ga", 0.6669, 0.1641, 0.051], ["Ga", 0.8363, 0.5024, 0.0508], ["Ga", 0.9991, 0.8337, 0.05], ["Ga", 0.9999, 0.3316, 0.0514], ["N", 0.0, 0.5, 0.063], ["N", 0.1667, 0.8333, 0.063], ["N", 0.0, 0.0, 0.063], ["N", 0.1667, 0.3333, 0.063], ["N", 0.3333, 0.6667, 0.063], ["N", 0.3333, 0.1667, 0.063], ["N", 0.5, 0.5, 0.063], ["N", 0.6667, 0.8333, 0.063], ["N", 0.5, 0.0, 0.063], ["N", 0.6667, 0.3333, 0.063], ["N", 0.8333, 0.6667, 0.063], ["N", 0.8333, 0.1667, 0.063], ["Ga", 0.0, 0.5, 0.1011], ["Ga", 0.1667, 0.8333, 0.1011], ["Ga", 0.0, 0.0, 0.1011], ["Ga", 0.1667, 0.3333, 0.1011], ["Ga", 0.3333, 0.6667, 0.1011], ["Ga", 0.3333, 0.1667, 0.1011], ["Ga", 0.5, 0.5, 0.1011], ["Ga", 0.6667, 0.8333, 0.1011], ["Ga", 0.5, 0.0, 0.1011], ["Ga", 0.6667, 0.3333, 0.1011], ["Ga", 0.8333, 0.6667, 0.1011], ["Ga", 0.8333, 0.1667, 0.1011], ["N", 0.1667, 0.6667, 0.1136], ["N", 0.3333, 1.0, 0.1136], ["N", 0.1667, 0.1667, 0.1136], ["N", 0.3333, 0.5, 0.1136], ["N", 0.5, 0.8333, 0.1136], ["N", 0.5, 0.3333, 0.1136], ["N", 0.6667, 0.6667, 0.1136], ["N", 0.8333, 1.0, 0.1136], ["N", 0.6667, 0.1667, 0.1136], ["N", 0.8333, 0.5, 0.1136], ["N", 0.0, 0.8333, 0.1136], ["N", 1.0, 0.3333, 0.1136], ["Ga", 0.1667, 0.6667, 0.1517], ["Ga", 0.3333, 1.0, 0.1517], ["Ga", 0.1667, 0.1667, 0.1517], ["Ga", 0.3333, 0.5, 0.1517], ["Ga", 0.5, 0.8333, 0.1517], ["Ga", 0.5, 0.3333, 0.1517], ["Ga", 0.6667, 0.6667, 0.1517], ["Ga", 0.8333, 1.0, 0.1517], ["Ga", 0.6667, 0.1667, 0.1517], ["Ga", 0.8333, 0.5, 0.1517], ["Ga", 0.0, 0.8333, 0.1517], ["Ga", 1.0, 0.3333, 0.1517], ["N", 0.0, 0.5, 0.1642], ["N", 0.1667, 0.8333, 0.1642], ["N", 0.0, 0.0, 0.1642], ["N", 0.1667, 0.3333, 0.1642], ["N", 0.3333, 0.6667, 0.1642], ["N", 0.3333, 0.1667, 0.1642], ["N", 0.5, 0.5, 0.1642], ["N", 0.6667, 0.8333, 0.1642], ["N", 0.5, 0.0, 0.1642], ["N", 0.6667, 0.3333, 0.1642], ["N", 0.8333, 0.6667, 0.1642], ["N", 0.8333, 0.1667, 0.1642], ["Ga", 0.0, 0.5, 0.2023], ["Ga", 0.1667, 0.8333, 0.2023], ["Ga", 0.0, 0.0, 0.2023], ["Ga", 0.1667, 0.3333, 0.2023], ["Ga", 0.3333, 0.6667, 0.2023], ["Ga", 0.3333, 0.1667, 0.2023], ["Ga", 0.5, 0.5, 0.2023], ["Ga", 0.6667, 0.8333, 0.2023], ["Ga", 0.5, 0.0, 0.2023], ["Ga", 0.6667, 0.3333, 0.2023], ["Ga", 0.8333, 0.6667, 0.2023], ["Ga", 0.8333, 0.1667, 0.2023], ["N", 0.1667, 0.6667, 0.2148], ["N", 0.3333, 1.0, 0.2148], ["N", 0.1667, 0.1667, 0.2148], ["N", 0.3333, 0.5, 0.2148], ["N", 0.5, 0.8333, 0.2148], ["N", 0.5, 0.3333, 0.2148], ["N", 0.6667, 0.6667, 0.2148], ["N", 0.8333, 1.0, 0.2148], ["N", 0.6667, 0.1667, 0.2148], ["N", 0.8333, 0.5, 0.2148], ["N", 0.0, 0.8333, 0.2148], ["N", 1.0, 0.3333, 0.2148], ["H", 0.3333, 1.0, 0.2346], ["H", 0.1667, 0.1667, 0.2346], ["H", 0.3333, 0.5, 0.2346], ["H", 0.5, 0.8333, 0.2346], ["H", 0.6667, 0.6667, 0.2346], ["H", 0.6667, 0.1667, 0.2346], ["H", 0.8333, 0.5, 0.2346], ["H", 0.0, 0.8333, 0.2346], ["H", 1.0, 0.3333, 0.2346], ["N", 0.3659, 0.5006, 0.6706], ["Ti", 0.5039, 0.1342, 0.8253], ["N", 0.6548, 0.6372, 0.6822], ["Ca", 0.1237, 0.7729, 0.7202], ["O", 0.3602, 0.831, 0.8622], ["O", 0.3759, 0.9234, 0.6382], ["O", 0.0061, 0.2001, 0.7236], ["O", 0.2229, 0.5257, 0.7423], ["Ca", 0.5195, 0.0565, 0.889], ["O", 0.8041, 0.6399, 0.5812], ["O", 0.9387, 0.5497, 0.8401], ["O", 0.909, 0.0862, 0.7759], ["Ca", 0.2114, 0.0613, 0.8884], ["Ti", 0.026, 0.8732, 0.6026], ["Ca", 0.5621, 0.5655, 0.8085], ["Ti", 0.7888, 0.3433, 0.7282], ["O", 0.1537, 0.0266, 0.6216], ["Ti", 0.3342, 0.949, 0.6722], ["N", 0.3692, 0.1227, 0.6843], ["O", 0.1545, 0.5539, 0.9738], ["O", 0.9251, 0.2572, 0.8309], ["N", 0.3206, 0.9735, 0.8074], ["Ti", 0.2128, 0.4529, 0.649], ["O", 0.7283, 0.9773, 0.8618], ["Ti", 0.2655, 0.9133, 0.8455], ["Ca", 0.8239, 0.2224, 0.7894], ["N", 0.9383, 0.9446, 0.5824], ["Ca", 0.9443, 0.485, 0.9496], ["O", 0.8394, 0.7567, 0.9045], ["Ti", 0.5529, 0.6067, 0.654], ["O", 0.1776, 0.1118, 0.7793], ["Ca", 0.8529, 0.3657, 0.6588], ["O", 0.855, 0.2507, 0.9643], ["O", 0.1294, 0.164, 0.9154], ["O", 0.3238, 0.3255, 0.73], ["N", 0.6296, 0.059, 0.8166], ["O", 0.579, 0.7748, 0.6374], ["Ca", 0.5521, 0.7801, 0.7035], ["Ca", 0.8541, 0.0767, 0.9399], ["N", 0.8722, 0.214, 0.5847], ["Ca", 0.2013, 0.4042, 0.7078], ["Ti", 0.7519, 0.5064, 0.6066], ["O", 0.4084, 0.7164, 0.925], ["Ca", 0.2524, 0.75, 0.9029], ["Ti", 0.7579, 0.134, 0.8446], ["Ti", 0.7017, 0.1795, 0.5984], ["O", 0.1863, 0.3928, 0.5785], ["Ca", 0.0049, 0.8067, 0.937], ["O", 0.6025, 0.5232, 0.624], ["Ca", 0.1061, 0.7206, 0.6357], ["Ti", 0.9317, 0.1547, 0.6906], ["N", 0.3128, 0.9757, 0.9162], ["Ca", 0.0749, 0.1716, 0.5975], ["O", 0.0361, 0.4195, 0.7845], ["Ca", 0.4983, 0.0865, 0.7216], ["O", 0.1627, 0.3061, 0.9649], ["O", 0.555, 0.8398, 0.7446], ["Ca", 0.8532, 0.8684, 0.8657], ["Ca", 0.2352, 0.1681, 0.6549], ["O", 0.1758, 0.8394, 0.9655], ["O", 0.0551, 0.0971, 0.6797], ["Ca", 0.7803, 0.0188, 0.74], ["O", 0.2186, 0.3249, 0.6284], ["Ca", 0.4928, 0.3874, 0.6998], ["Ti", 0.1974, 0.9122, 0.7763], ["Ca", 0.1508, 0.3012, 0.766], ["O", 0.8046, 0.2685, 0.6975], ["Ca", 0.4786, 0.3377, 0.7648], ["O", 0.9061, 0.7705, 0.6293], ["O", 0.6666, 0.2213, 0.859], ["Ca", 0.2851, 0.2055, 0.8172], ["Ca", 0.3527, 0.0444, 0.6025], ["N", 0.1935, 0.7412, 0.7692], ["Ca", 0.8328, 0.6761, 0.7482], ["N", 0.1552, 0.8149, 0.5884], ["O", 0.151, 0.8067, 0.6766], ["N", 0.5411, 0.3011, 0.8109], ["O", 0.0317, 0.6131, 0.9148], ["Ti", 0.5445, 0.8844, 0.9408], ["Ca", 0.3035, 0.517, 0.9477], ["N", 0.3745, 0.1012, 0.8551], ["O", 0.8428, 0.6309, 0.9621], ["Ca", 0.3908, 0.4263, 0.5972], ["Ti", 0.0917, 0.5552, 0.7592], ["Ca", 0.8932, 0.8462, 0.6786], ["O", 0.458, 0.9162, 0.691], ["N", 0.9929, 0.8336, 0.7802], ["N", 0.9406, 0.5257, 0.7367], ["O", 0.9944, 0.9902, 0.8256], ["O", 0.6211, 0.34, 0.7268], ["Ca", 0.5332, 0.8267, 0.8405], ["Ca", 0.0753, 0.4793, 0.8261], ["Ca", 0.0388, 0.4546, 0.5953], ["O", 0.6172, 0.5713, 0.7659], ["O", 0.211, 0.5858, 0.6271], ["N", 0.4869, 0.9856, 0.9632], ["O", 0.4902, 0.5151, 0.9619], ["Ca", 0.6205, 0.9844, 0.6567], ["O", 0.3241, 0.2126, 0.5823], ["Ca", 0.7209, 0.773, 0.6034], ["O", 0.3263, 0.1556, 0.9641], ["Ca", 0.7097, 0.4318, 0.8426], ["Ti", 0.1639, 0.1573, 0.9494], ["N", 0.7721, 0.9874, 0.6909], ["Ca", 0.9527, 0.7452, 0.8227], ["Ca", 0.9338, 0.6479, 0.8811], ["O", 0.6526, 0.0097, 0.9163], ["O", 0.9021, 0.5077, 0.6239], ["O", 0.3389, 0.3991, 0.7926], ["N", 0.5415, 0.0115, 0.5858], ["Ca", 0.4642, 0.8872, 0.7827], ["O", 0.9745, 0.8473, 0.7188], ["N", 0.6808, 0.3445, 0.5868], ["Ca", 0.161, 0.0823, 0.7209], ["O", 0.7213, 0.1869, 0.7496], ["O", 0.2884, 0.9929, 0.7434], ["Ca", 0.438, 0.6158, 0.7634], ["O", 0.7343, 0.6551, 0.8409], ["Ti", 0.996, 0.9977, 0.791], ["Ca", 0.4145, 0.7844, 0.608], ["Ti", 0.333, 0.9935, 0.9512], ["N", 0.5047, 0.6695, 0.5724], ["O", 0.4772, 0.7168, 0.8035], ["N", 0.6725, 0.8576, 0.9596], ["N", 0.0949, 0.8561, 0.8612], ["O", 0.052, 0.3567, 0.6694], ["N", 0.0073, 0.0021, 0.9607], ["Ca", 0.6806, 0.6709, 0.9397], ["O", 0.7194, 0.1823, 0.6344]]}, "structure_after_r2scan": {"lattice_angstrom": [[9.567, 5.524, 0.0], [-9.567, 5.524, 0.0], [0.0, 0.0, 51.356]], "sites_fractional": [["Ga", 0.0022, 0.5013, 0.5368], ["Ga", 0.1667, 0.8291, 0.5512], ["Ga", 0.9831, 0.9828, 0.5472], ["Ga", 0.1679, 0.3371, 0.5444], ["Ga", 0.3543, 0.6632, 0.5465], ["Ga", 0.329, 0.1728, 0.5478], ["Ga", 0.5062, 0.5213, 0.5445], ["Ga", 0.6511, 0.8211, 0.5462], ["Ga", 0.5055, 0.0017, 0.5492], ["Ga", 0.6643, 0.332, 0.5494], ["Ga", 0.8349, 0.6651, 0.5457], ["Ga", 0.834, 0.1661, 0.5486], ["N", 0.1774, 0.6668, 0.5359], ["N", 0.3335, 0.0025, 0.5368], ["N", 0.155, 0.1601, 0.5347], ["N", 0.333, 0.496, 0.5308], ["N", 0.4978, 0.8381, 0.5325], ["N", 0.5023, 0.343, 0.5358], ["N", 0.677, 0.6722, 0.5318], ["N", 0.8223, 0.9945, 0.5345], ["N", 0.668, 0.1703, 0.5347], ["N", 0.8314, 0.497, 0.5337], ["N", 0.0034, 0.8271, 0.534], ["N", 0.9983, 0.3315, 0.5325], ["Ga", 0.1724, 0.6714, 0.4959], ["Ga", 0.334, 0.0004, 0.4978], ["Ga", 0.1649, 0.1647, 0.4965], ["Ga", 0.3333, 0.4997, 0.4942], ["Ga", 0.5006, 0.8354, 0.4954], ["Ga", 0.5003, 0.3345, 0.4969], ["Ga", 0.6682, 0.6681, 0.4947], ["Ga", 0.8314, 0.9992, 0.4966], ["Ga", 0.6666, 0.1667, 0.4969], ["Ga", 0.8293, 0.4991, 0.4951], ["Ga", 0.0012, 0.8331, 0.4963], ["Ga", 0.9991, 0.3297, 0.4946], ["N", 0.0, 0.5, 0.4833], ["N", 0.1667, 0.8333, 0.4833], ["N", 0.0, 0.0, 0.4833], ["N", 0.1667, 0.3333, 0.4833], ["N", 0.3333, 0.6667, 0.4833], ["N", 0.3333, 0.1667, 0.4833], ["N", 0.5, 0.5, 0.4833], ["N", 0.6667, 0.8333, 0.4833], ["N", 0.5, 0.0, 0.4833], ["N", 0.6667, 0.3333, 0.4833], ["N", 0.8333, 0.6667, 0.4833], ["N", 0.8333, 0.1667, 0.4833], ["Ga", 0.0, 0.5, 0.4452], ["Ga", 0.1667, 0.8333, 0.4452], ["Ga", 0.0, 0.0, 0.4452], ["Ga", 0.1667, 0.3333, 0.4452], ["Ga", 0.3333, 0.6667, 0.4452], ["Ga", 0.3333, 0.1667, 0.4452], ["Ga", 0.5, 0.5, 0.4452], ["Ga", 0.6667, 0.8333, 0.4452], ["Ga", 0.5, 0.0, 0.4452], ["Ga", 0.6667, 0.3333, 0.4452], ["Ga", 0.8333, 0.6667, 0.4452], ["Ga", 0.8333, 0.1667, 0.4452], ["N", 0.1667, 0.6667, 0.4327], ["N", 0.3333, 1.0, 0.4327], ["N", 0.1667, 0.1667, 0.4327], ["N", 0.3333, 0.5, 0.4327], ["N", 0.5, 0.8333, 0.4327], ["N", 0.5, 0.3333, 0.4327], ["N", 0.6667, 0.6667, 0.4327], ["N", 0.8333, 1.0, 0.4327], ["N", 0.6667, 0.1667, 0.4327], ["N", 0.8333, 0.5, 0.4327], ["N", 0.0, 0.8333, 0.4327], ["N", 1.0, 0.3333, 0.4327], ["Ga", 0.1667, 0.6667, 0.3946], ["Ga", 0.3333, 1.0, 0.3946], ["Ga", 0.1667, 0.1667, 0.3946], ["Ga", 0.3333, 0.5, 0.3946], ["Ga", 0.5, 0.8333, 0.3946], ["Ga", 0.5, 0.3333, 0.3946], ["Ga", 0.6667, 0.6667, 0.3946], ["Ga", 0.8333, 1.0, 0.3946], ["Ga", 0.6667, 0.1667, 0.3946], ["Ga", 0.8333, 0.5, 0.3946], ["Ga", 0.0, 0.8333, 0.3946], ["Ga", 1.0, 0.3333, 0.3946], ["N", 0.0, 0.5, 0.3822], ["N", 0.1667, 0.8333, 0.3822], ["N", 0.0, 0.0, 0.3822], ["N", 0.1667, 0.3333, 0.3822], ["N", 0.3333, 0.6667, 0.3822], ["N", 0.3333, 0.1667, 0.3822], ["N", 0.5, 0.5, 0.3822], ["N", 0.6667, 0.8333, 0.3822], ["N", 0.5, 0.0, 0.3822], ["N", 0.6667, 0.3333, 0.3822], ["N", 0.8333, 0.6667, 0.3822], ["N", 0.8333, 0.1667, 0.3822], ["Ga", 0.0, 0.5, 0.3441], ["Ga", 0.1667, 0.8333, 0.3441], ["Ga", 0.0, 0.0, 0.3441], ["Ga", 0.1667, 0.3333, 0.3441], ["Ga", 0.3333, 0.6667, 0.3441], ["Ga", 0.3333, 0.1667, 0.3441], ["Ga", 0.5, 0.5, 0.3441], ["Ga", 0.6667, 0.8333, 0.3441], ["Ga", 0.5, 0.0, 0.3441], ["Ga", 0.6667, 0.3333, 0.3441], ["Ga", 0.8333, 0.6667, 0.3441], ["Ga", 0.8333, 0.1667, 0.3441], ["N", 0.1667, 0.6667, 0.3316], ["N", 0.3333, 1.0, 0.3316], ["N", 0.1667, 0.1667, 0.3316], ["N", 0.3333, 0.5, 0.3316], ["N", 0.5, 0.8333, 0.3316], ["N", 0.5, 0.3333, 0.3316], ["N", 0.6667, 0.6667, 0.3316], ["N", 0.8333, 1.0, 0.3316], ["N", 0.6667, 0.1667, 0.3316], ["N", 0.8333, 0.5, 0.3316], ["N", 0.0, 0.8333, 0.3316], ["N", 1.0, 0.3333, 0.3316], ["H", 0.3333, 1.0, 0.3117], ["H", 0.1667, 0.1667, 0.3117], ["H", 0.3333, 0.5, 0.3117], ["H", 0.5, 0.8333, 0.3117], ["H", 0.6667, 0.6667, 0.3117], ["H", 0.6667, 0.1667, 0.3117], ["H", 0.8333, 0.5, 0.3117], ["H", 0.0, 0.8333, 0.3117], ["H", 1.0, 0.3333, 0.3117], ["Ga", 0.0248, 0.5057, 0.0037], ["Ga", 0.1639, 0.8361, 0.0019], ["Ga", 0.9956, 0.9967, 0.9974], ["Ga", 0.1635, 0.3279, 0.0006], ["Ga", 0.3149, 0.6598, 0.0019], ["Ga", 0.3332, 0.1667, 0.0009], ["Ga", 0.5004, 0.5053, 0.9972], ["Ga", 0.6665, 0.8361, 0.9959], ["Ga", 0.4971, 0.9938, 0.9992], ["Ga", 0.6688, 0.3316, 0.0059], ["Ga", 0.835, 0.662, 0.9977], ["Ga", 0.8362, 0.177, 0.9975], ["N", 0.168, 0.6788, 0.0167], ["N", 0.3351, 0.0025, 0.0131], ["N", 0.1658, 0.1627, 0.0128], ["N", 0.3311, 0.4986, 0.0119], ["N", 0.4943, 0.8248, 0.0115], ["N", 0.5023, 0.3374, 0.0114], ["N", 0.6699, 0.6679, 0.0106], ["N", 0.8319, 0.0051, 0.0107], ["N", 0.6641, 0.1624, 0.0124], ["N", 0.8427, 0.4972, 0.0115], ["N", 0.994, 0.831, 0.0122], ["N", 0.0022, 0.3308, 0.0141], ["Ga", 0.1678, 0.6691, 0.053], ["Ga", 0.3338, 0.0001, 0.0506], ["Ga", 0.1653, 0.1652, 0.0504], ["Ga", 0.3332, 0.4996, 0.0502], ["Ga", 0.5001, 0.8319, 0.0497], ["Ga", 0.4984, 0.3343, 0.0506], ["Ga", 0.6673, 0.668, 0.049], ["Ga", 0.8332, 0.0005, 0.0489], ["Ga", 0.6667, 0.1639, 0.0508], ["Ga", 0.8362, 0.5022, 0.0508], ["Ga", 0.9987, 0.8336, 0.05], ["Ga", 0.9998, 0.3313, 0.0512], ["N", 0.0, 0.5, 0.063], ["N", 0.1667, 0.8333, 0.063], ["N", 0.0, 0.0, 0.063], ["N", 0.1667, 0.3333, 0.063], ["N", 0.3333, 0.6667, 0.063], ["N", 0.3333, 0.1667, 0.063], ["N", 0.5, 0.5, 0.063], ["N", 0.6667, 0.8333, 0.063], ["N", 0.5, 0.0, 0.063], ["N", 0.6667, 0.3333, 0.063], ["N", 0.8333, 0.6667, 0.063], ["N", 0.8333, 0.1667, 0.063], ["Ga", 0.0, 0.5, 0.1011], ["Ga", 0.1667, 0.8333, 0.1011], ["Ga", 0.0, 0.0, 0.1011], ["Ga", 0.1667, 0.3333, 0.1011], ["Ga", 0.3333, 0.6667, 0.1011], ["Ga", 0.3333, 0.1667, 0.1011], ["Ga", 0.5, 0.5, 0.1011], ["Ga", 0.6667, 0.8333, 0.1011], ["Ga", 0.5, 0.0, 0.1011], ["Ga", 0.6667, 0.3333, 0.1011], ["Ga", 0.8333, 0.6667, 0.1011], ["Ga", 0.8333, 0.1667, 0.1011], ["N", 0.1667, 0.6667, 0.1136], ["N", 0.3333, 1.0, 0.1136], ["N", 0.1667, 0.1667, 0.1136], ["N", 0.3333, 0.5, 0.1136], ["N", 0.5, 0.8333, 0.1136], ["N", 0.5, 0.3333, 0.1136], ["N", 0.6667, 0.6667, 0.1136], ["N", 0.8333, 1.0, 0.1136], ["N", 0.6667, 0.1667, 0.1136], ["N", 0.8333, 0.5, 0.1136], ["N", 0.0, 0.8333, 0.1136], ["N", 1.0, 0.3333, 0.1136], ["Ga", 0.1667, 0.6667, 0.1517], ["Ga", 0.3333, 1.0, 0.1517], ["Ga", 0.1667, 0.1667, 0.1517], ["Ga", 0.3333, 0.5, 0.1517], ["Ga", 0.5, 0.8333, 0.1517], ["Ga", 0.5, 0.3333, 0.1517], ["Ga", 0.6667, 0.6667, 0.1517], ["Ga", 0.8333, 1.0, 0.1517], ["Ga", 0.6667, 0.1667, 0.1517], ["Ga", 0.8333, 0.5, 0.1517], ["Ga", 0.0, 0.8333, 0.1517], ["Ga", 1.0, 0.3333, 0.1517], ["N", 0.0, 0.5, 0.1642], ["N", 0.1667, 0.8333, 0.1642], ["N", 0.0, 0.0, 0.1642], ["N", 0.1667, 0.3333, 0.1642], ["N", 0.3333, 0.6667, 0.1642], ["N", 0.3333, 0.1667, 0.1642], ["N", 0.5, 0.5, 0.1642], ["N", 0.6667, 0.8333, 0.1642], ["N", 0.5, 0.0, 0.1642], ["N", 0.6667, 0.3333, 0.1642], ["N", 0.8333, 0.6667, 0.1642], ["N", 0.8333, 0.1667, 0.1642], ["Ga", 0.0, 0.5, 0.2023], ["Ga", 0.1667, 0.8333, 0.2023], ["Ga", 0.0, 0.0, 0.2023], ["Ga", 0.1667, 0.3333, 0.2023], ["Ga", 0.3333, 0.6667, 0.2023], ["Ga", 0.3333, 0.1667, 0.2023], ["Ga", 0.5, 0.5, 0.2023], ["Ga", 0.6667, 0.8333, 0.2023], ["Ga", 0.5, 0.0, 0.2023], ["Ga", 0.6667, 0.3333, 0.2023], ["Ga", 0.8333, 0.6667, 0.2023], ["Ga", 0.8333, 0.1667, 0.2023], ["N", 0.1667, 0.6667, 0.2148], ["N", 0.3333, 1.0, 0.2148], ["N", 0.1667, 0.1667, 0.2148], ["N", 0.3333, 0.5, 0.2148], ["N", 0.5, 0.8333, 0.2148], ["N", 0.5, 0.3333, 0.2148], ["N", 0.6667, 0.6667, 0.2148], ["N", 0.8333, 1.0, 0.2148], ["N", 0.6667, 0.1667, 0.2148], ["N", 0.8333, 0.5, 0.2148], ["N", 0.0, 0.8333, 0.2148], ["N", 1.0, 0.3333, 0.2148], ["H", 0.3333, 1.0, 0.2346], ["H", 0.1667, 0.1667, 0.2346], ["H", 0.3333, 0.5, 0.2346], ["H", 0.5, 0.8333, 0.2346], ["H", 0.6667, 0.6667, 0.2346], ["H", 0.6667, 0.1667, 0.2346], ["H", 0.8333, 0.5, 0.2346], ["H", 0.0, 0.8333, 0.2346], ["H", 1.0, 0.3333, 0.2346], ["N", 0.3552, 0.4833, 0.6717], ["Ti", 0.4923, 0.1057, 0.8251], ["N", 0.6429, 0.6166, 0.683], ["Ca", 0.1075, 0.7423, 0.7202], ["O", 0.3594, 0.8235, 0.8646], ["O", 0.3645, 0.9065, 0.6386], ["O", 0.992, 0.1688, 0.7249], ["O", 0.2079, 0.4917, 0.7434], ["Ca", 0.5036, 0.0394, 0.8891], ["O", 0.797, 0.6257, 0.5814], ["O", 0.9426, 0.5227, 0.8419], ["O", 0.8909, 0.05, 0.7771], ["Ca", 0.1949, 0.0462, 0.8878], ["Ti", 0.019, 0.8598, 0.6027], ["Ca", 0.5512, 0.5318, 0.8098], ["Ti", 0.7752, 0.3115, 0.7278], ["O", 0.1454, 0.0122, 0.6217], ["Ti", 0.321, 0.9282, 0.6727], ["N", 0.3562, 0.101, 0.6848], ["O", 0.1504, 0.5496, 0.9739], ["O", 0.9047, 0.2252, 0.8308], ["N", 0.3016, 0.9424, 0.8082], ["Ti", 0.2044, 0.435, 0.6495], ["O", 0.716, 0.9422, 0.861], ["Ti", 0.2546, 0.8934, 0.8469], ["Ca", 0.8063, 0.1893, 0.789], ["N", 0.9313, 0.9321, 0.5824], ["Ca", 0.9369, 0.4732, 0.9502], ["O", 0.8326, 0.7428, 0.905], ["Ti", 0.5428, 0.5871, 0.6549], ["O", 0.161, 0.0782, 0.7788], ["Ca", 0.8466, 0.3411, 0.6582], ["O", 0.852, 0.2407, 0.9639], ["O", 0.1249, 0.1602, 0.915], ["O", 0.3121, 0.2976, 0.7305], ["N", 0.6115, 0.022, 0.8163], ["O", 0.5686, 0.7562, 0.6385], ["Ca", 0.5316, 0.751, 0.7041], ["Ca", 0.8516, 0.0699, 0.9386], ["N", 0.8665, 0.2022, 0.5848], ["Ca", 0.1885, 0.3756, 0.7085], ["Ti", 0.7463, 0.4932, 0.6069], ["O", 0.402, 0.7141, 0.9255], ["Ca", 0.24, 0.7388, 0.9031], ["Ti", 0.7394, 0.0974, 0.8441], ["Ti", 0.695, 0.1651, 0.5987], ["O", 0.184, 0.383, 0.5789], ["Ca", 0.0002, 0.7962, 0.9367], ["O", 0.5964, 0.5088, 0.6242], ["Ca", 0.0939, 0.7024, 0.6361], ["Ti", 0.915, 0.1279, 0.6922], ["N", 0.2965, 0.9647, 0.917], ["Ca", 0.0742, 0.16, 0.5974], ["O", 0.0205, 0.3863, 0.7851], ["Ca", 0.4822, 0.0539, 0.723], ["O", 0.1631, 0.3035, 0.9649], ["O", 0.5365, 0.8047, 0.7456], ["Ca", 0.8454, 0.8413, 0.8646], ["Ca", 0.2181, 0.1468, 0.6559], ["O", 0.1687, 0.8337, 0.9662], ["O", 0.0385, 0.0696, 0.6808], ["Ca", 0.7658, 0.9799, 0.741], ["O", 0.2149, 0.3091, 0.6288], ["Ca", 0.4809, 0.358, 0.7002], ["Ti", 0.1819, 0.8783, 0.7766], ["Ca", 0.1354, 0.2682, 0.7664], ["O", 0.7988, 0.244, 0.6967], ["Ca", 0.4666, 0.3083, 0.7651], ["O", 0.899, 0.752, 0.629], ["O", 0.648, 0.1866, 0.8579], ["Ca", 0.268, 0.167, 0.8172], ["Ca", 0.3454, 0.0314, 0.603], ["N", 0.1811, 0.7083, 0.7704], ["Ca", 0.8186, 0.6441, 0.7495], ["N", 0.1484, 0.8049, 0.5881], ["O", 0.1373, 0.7863, 0.6769], ["N", 0.5381, 0.2697, 0.8096], ["O", 0.0216, 0.6001, 0.916], ["Ti", 0.5417, 0.8808, 0.9406], ["Ca", 0.2992, 0.5149, 0.9477], ["N", 0.3582, 0.0833, 0.8552], ["O", 0.8366, 0.6248, 0.9626], ["Ca", 0.3865, 0.4135, 0.5979], ["Ti", 0.078, 0.5234, 0.76], ["Ca", 0.8782, 0.822, 0.6802], ["O", 0.4411, 0.8904, 0.6917], ["N", 0.9783, 0.8002, 0.7815], ["N", 0.9251, 0.4929, 0.7375], ["O", 0.9979, 0.9708, 0.8264], ["O", 0.6064, 0.3071, 0.727], ["Ca", 0.5144, 0.795, 0.8418], ["Ca", 0.0674, 0.4414, 0.8264], ["Ca", 0.0323, 0.4399, 0.5954], ["O", 0.6045, 0.5406, 0.7672], ["O", 0.2013, 0.5688, 0.6277], ["N", 0.4801, 0.9779, 0.9631], ["O", 0.4857, 0.5121, 0.9622], ["Ca", 0.6092, 0.9642, 0.6582], ["O", 0.3187, 0.2007, 0.5826], ["Ca", 0.7118, 0.7557, 0.6045], ["O", 0.3227, 0.1509, 0.9641], ["Ca", 0.7141, 0.3993, 0.8405], ["Ti", 0.1611, 0.1539, 0.9489], ["N", 0.7559, 0.9603, 0.6927], ["Ca", 0.9532, 0.7135, 0.8237], ["Ca", 0.9176, 0.6213, 0.8818], ["O", 0.6484, 0.0072, 0.9163], ["O", 0.8935, 0.4891, 0.6243], ["O", 0.3273, 0.3654, 0.7937], ["N", 0.534, 0.0009, 0.5858], ["Ca", 0.4444, 0.8478, 0.7838], ["O", 0.9577, 0.817, 0.72], ["N", 0.6746, 0.3315, 0.5871], ["Ca", 0.1461, 0.0529, 0.7217], ["O", 0.7102, 0.1542, 0.7486], ["O", 0.2697, 0.9573, 0.7436], ["Ca", 0.4229, 0.5802, 0.7644], ["O", 0.7343, 0.6199, 0.842], ["Ti", 0.9833, 0.9661, 0.7917], ["Ca", 0.4071, 0.7698, 0.6091], ["Ti", 0.3244, 0.986, 0.9516], ["N", 0.5018, 0.6629, 0.5729], ["O", 0.4608, 0.6793, 0.8053], ["N", 0.6697, 0.8533, 0.9595], ["N", 0.0854, 0.8302, 0.8633], ["O", 0.0443, 0.3326, 0.6695], ["N", 0.006, 0.9989, 0.9607], ["Ca", 0.6764, 0.6643, 0.9397], ["O", 0.7089, 0.1579, 0.6344]]}, "definitions": "The barrier for holes is the channel's valence edge less the insulator's, and that for electrons is the insulator's conduction edge less the channel's. By our own rule, the glass's valence edge passes over one filled level for every 20 anions, which in oxides usually puts it 0.2 to 0.7 eV under the highest, and with nitrogen can put it further. Its conduction edge passes over up to as many empty levels that are spread over fewer than ten atoms.", "run_times": ["r²SCAN and HSE06 on the channel's crystal (4 atoms): 11 s on 16 vCPUs (Intel Xeon).", "melt, quench and vibrations of the glass with PET-MAD, 6 runs (113 atoms): 1,078 to 2,360 s each on 4 vCPUs (AMD EPYC, Intel Xeon).", "r²SCAN relaxation of the glass in the DFT code, 6 runs (113 atoms): 235 to 1,041 s each on 16 vCPUs (Intel Xeon).", "levels of the glass in the DFT code, once with HSE06 and twice with dielectric-dependent PBE0, 6 runs (113 atoms): 518 to 811 s each on 16 vCPUs (Intel Xeon).", "melt and quench of the insulator on the channel with PET-MAD, 10 runs (297 atoms): 573 to 1,589 s each on 16 vCPUs (AMD EPYC, Intel Xeon).", "r²SCAN relaxation of the stack in the DFT code, 10 runs (387 atoms): 512 to 1,452 s each on 16 vCPUs (Intel Xeon)."]}